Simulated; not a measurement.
{"material": "amorphous SiO₂/largely crystalline HfO₂ with an oxide layer of 75% Sr and 25% V", "family": "dipole layers between amorphous silica and largely crystalline hafnia", "design": {"dopant": "V", "codopant": "Sr", "share": 75}, "added_cations_1e14_per_cm2": {"Sr": 5.44, "V": 1.81}, "method": "Learned potentials made this structure. NEP89 quenched the two films, and PET-MAD relaxed them, and then, with every mass set to 25 u, melted the middle of the stack at 5000 K, held it at 3200 K for 4.5 ps, cooled it to 1400 K in 9 ps and then to 100 K, and relaxed it. r²SCAN at 500 eV (PAW, Γ point, dipole correction) then relaxed it for up to 12 steps, towards 0.12 eV/Å. Atoms tagged 0 stayed where the potentials put them, and those tagged 2 moved as one body. The undoped stacks' and crystalline oxides' values were calculated beforehand in the DFT code, with the same PAW files. A threshold shift is the vacuum step of a blank, which is the same stack with a layer of HfO₂, less this stack's.", "check_against_measurements": "This method missed its check: for six elements, differences between mean shifts were 0.32 V off, where 0.25 was allowed and predicting no change gives 0.44. That supports a large change's direction, and not its size. The other quantities are unchecked. Measured with Sr alone, in other stacks: the most negative of five caps of unknown dose (Kirsch et al., Applied Physics Letters, 2008), whose shifts were 0.25 to 0.6 V in size (Sivasubramani et al., VLSI Symposium 2007). No measured shift was compared for V.", "limits": "There is no silicon channel, gate metal or fixed charge, and the layer was put at the interface by hand. The potentials have no explicit long-range electrostatics. PET-MAD's energies favour large dipoles more than r²SCAN's do, so it probably exaggerates differences between layers. The slab's free faces can set its gap. The melt's height is fixed by an assumed volume for each oxide, which the added thickness mostly repeats.", "note": "This is one small glass. Its step scatters from glass to glass by 0.6 to 1.2 V, depending on the layer, so only the mean of many is a prediction. A state's shares are as the DFT code divides it among the atoms, and another division would give other shares.", "zero_of_the_shifts": "The blank only adds HfO₂ to HfO₂, which should shift nothing, yet its vacuum step lies 0.26 ± 0.05 V from that of the stack with no layer, for an unknown cause. So the zero of these shifts is unsure by about that much, and those from the blank were mostly more negative than the measured ones.", "threshold_shift_of_all_cells_V": {"mean": -0.966, "standard_error": 0.083, "cells": 128, "mean_from_the_stack_with_no_layer": -0.702}, "r2SCAN": {"vacuum_step_hafnia_less_silica_eV": -1.31, "slab_gap_eV": 2.379, "highest_filled_state_shares": {"O": 0.94, "Si": 0.0, "Hf": 0.03, "V": 0.01, "Sr": 0.02}, "lowest_empty_state_shares": {"O": 0.28, "Si": 0.01, "Hf": 0.01, "V": 0.69, "Sr": 0.01}, "threshold_shift_V": -0.334, "largest_force_left_eV_per_angstrom": 2.16, "dopants": {"Sr": {"effective_coordination_number": 5.73, "oxygen_bond_angstrom": 2.564, "share_of_its_oxygens_on_Si": 0.42, "share_of_its_oxygens_on_Hf": 0.5}, "V": {"effective_coordination_number": 3.92, "oxygen_bond_angstrom": 1.736, "share_of_its_oxygens_on_Si": 0.12, "share_of_its_oxygens_on_Hf": 0.62}}, "Si_O_Si_bridges": 45, "oxygens_on_one_Si": 6, "O_O_bonds": 0}, "structure_from_the_learned_potentials": {"cell_angstrom": [10.5, 10.5, 29.0], "elements": "O Si Si O O Si Si O O Si O O Si O O O O O Si O O O O O O O O O Si O O Si O O O Si Si O O O Si O O O Si O O Si O O Si Si Si O Si O O O O Si O O Si Si Si O Si Si O O O O O O Hf O Hf Hf O O O O Hf Hf O Hf O O O O O O Hf Hf O O Hf Hf O O Hf O O Hf Hf O O O O Hf Hf O O Hf O O Hf O O O O O Hf O O Hf O Hf O Hf O O O O Hf O O O Hf O O O O Hf O V Sr Sr O Sr V O O O O Sr O Sr O O Sr O O", "tags": "0111010000010110100011110101010100000000111101111010001110010101110110011122112221212211122212112211221222211112112111221212121112222212112211211111111111111111111", "positions_angstrom": [[0.079, 10.281, 7.637], [9.684, 3.47, 10.533], [7.711, 5.629, 10.77], [0.638, 3.65, 9.774], [1.404, 2.57, 7.433], [7.104, 3.345, 9.07], [5.028, 10.358, 7.002], [2.867, 2.865, 5.323], [10.083, 4.404, 7.657], [9.795, 4.608, 6.046], [2.537, 8.238, 8.406], [8.603, 2.862, 9.495], [1.362, 2.436, 5.812], [8.217, 9.124, 11.879], [5.581, 0.298, 11.12], [9.0, 10.304, 5.478], [8.49, 6.982, 10.289], [5.268, 10.115, 8.581], [1.043, 3.939, 8.233], [8.203, 4.44, 5.694], [8.606, 9.273, 9.212], [4.587, 8.297, 13.397], [1.938, 1.631, 11.241], [0.651, 8.603, 10.445], [4.459, 1.349, 6.698], [0.164, 10.456, 12.308], [0.972, 0.906, 5.422], [3.942, 8.886, 10.711], [0.024, 10.211, 6.0], [2.439, 4.28, 11.653], [4.045, 9.175, 6.469], [5.734, 1.872, 11.509], [6.815, 3.069, 7.478], [0.403, 8.743, 5.479], [2.076, 5.134, 7.838], [9.358, 0.05, 8.69], [3.682, 5.298, 8.06], [0.218, 3.483, 5.285], [10.279, 6.094, 5.596], [7.656, 1.917, 5.359], [3.574, 8.249, 12.138], [9.066, 4.764, 11.216], [6.824, 5.878, 12.042], [4.295, 2.469, 12.027], [0.621, 7.326, 6.219], [3.902, 5.347, 9.671], [6.637, 1.97, 12.821], [5.276, 9.591, 10.105], [6.353, 8.413, 10.153], [2.228, 7.192, 6.008], [0.644, 8.867, 12.111], [4.264, 2.882, 6.169], [7.805, 0.562, 6.223], [8.265, 0.832, 7.768], [0.394, 1.162, 11.249], [6.092, 2.575, 10.077], [7.043, 4.923, 9.44], [6.435, 10.212, 6.219], [4.238, 3.925, 7.427], [2.784, 5.622, 10.822], [4.31, 6.599, 7.307], [1.532, 6.334, 10.062], [3.308, 7.849, 7.017], [2.702, 2.742, 12.177], [1.168, 7.671, 9.161], [10.207, 0.788, 9.85], [7.058, 3.302, 5.907], [7.942, 8.487, 10.454], [3.328, 6.625, 11.997], [5.545, 3.432, 5.29], [0.199, 7.421, 7.803], [9.993, 2.422, 11.772], [10.057, 7.299, 19.953], [4.627, 5.601, 17.934], [4.257, 3.787, 22.189], [0.375, 3.79, 23.664], [5.977, 9.069, 19.54], [3.506, 7.388, 17.754], [5.672, 5.542, 21.706], [3.143, 5.537, 21.901], [2.817, 0.286, 23.712], [7.011, 0.302, 19.668], [6.921, 2.036, 23.29], [0.551, 5.402, 19.558], [8.394, 5.537, 21.902], [6.922, 9.035, 23.29], [3.048, 3.834, 16.254], [1.766, 0.484, 19.627], [7.19, 7.223, 19.657], [8.066, 7.285, 23.713], [5.626, 3.79, 23.662], [5.67, 2.04, 21.704], [3.351, 4.031, 18.173], [1.672, 9.034, 23.291], [7.377, 9.021, 17.882], [9.73, 3.732, 20.076], [1.671, 5.536, 23.292], [4.258, 7.287, 22.191], [9.689, 5.464, 18.133], [9.83, 2.095, 17.987], [1.671, 2.036, 23.29], [0.376, 0.29, 23.663], [2.374, 2.63, 13.74], [9.509, 3.787, 22.19], [9.508, 7.288, 22.19], [0.375, 7.291, 23.666], [0.421, 2.041, 21.706], [7.002, 3.751, 19.747], [9.715, 0.244, 19.947], [8.553, 7.342, 18.151], [5.824, 5.583, 19.608], [3.144, 9.036, 21.902], [6.972, 9.063, 14.582], [8.444, 3.647, 18.328], [8.067, 0.286, 23.712], [1.592, 3.509, 19.053], [8.483, 0.297, 17.765], [4.278, 2.057, 18.135], [2.816, 7.284, 23.714], [3.143, 2.038, 21.9], [7.229, 2.012, 17.846], [8.393, 9.037, 21.901], [3.248, 0.196, 18.249], [2.817, 3.786, 23.715], [2.228, 5.932, 18.71], [9.507, 0.288, 22.188], [4.515, 0.287, 20.08], [5.85, 1.962, 19.53], [4.766, 10.447, 15.345], [4.257, 0.288, 22.189], [5.625, 0.291, 23.662], [0.422, 5.541, 21.707], [8.394, 2.038, 21.9], [5.625, 7.29, 23.665], [0.545, 9.162, 19.586], [0.422, 9.04, 21.706], [2.164, 8.745, 18.556], [4.606, 9.189, 18.053], [6.922, 5.536, 23.291], [5.672, 9.04, 21.707], [4.612, 7.286, 20.019], [4.475, 3.903, 20.031], [8.067, 3.786, 23.714], [0.446, 1.969, 19.644], [9.153, 0.317, 15.952], [7.4, 5.28, 16.123], [0.82, 9.044, 15.752], [4.716, 2.331, 14.783], [7.144, 5.388, 17.862], [8.284, 0.383, 13.511], [5.346, 8.938, 14.93], [9.916, 8.918, 17.912], [8.445, 3.95, 16.146], [6.088, 4.975, 15.133], [5.04, 7.655, 16.029], [3.756, 5.94, 14.658], [2.21, 8.957, 12.605], [8.178, 7.223, 13.433], [10.448, 8.029, 13.268], [2.431, 7.284, 16.146], [1.01, 2.439, 15.787], [2.049, 0.53, 16.721], [8.292, 6.777, 16.013]]}, "structure_after_r2SCAN": {"cell_angstrom": [10.5, 10.5, 29.0], "elements": "O Si Si O O Si Si O O Si O O Si O O O O O Si O O O O O O O O O Si O O Si O O O Si Si O O O Si O O O Si O O Si O O Si Si Si O Si O O O O Si O O Si Si Si O Si Si O O O O O O Hf O Hf Hf O O O O Hf Hf O Hf O O O O O O Hf Hf O O Hf Hf O O Hf O O Hf Hf O O O O Hf Hf O O Hf O O Hf O O O O O Hf O O Hf O Hf O Hf O O O O Hf O O O Hf O O O O Hf O V Sr Sr O Sr V O O O O Sr O Sr O O Sr O O", "tags": "0111010000010110100011110101010100000000111101111010001110010101110110011122112221212211122212112211221222211112112111221212121112222212112211211111111111111111111", "positions_angstrom": [[0.079, 10.281, 7.637], [9.731, 3.535, 10.576], [7.661, 5.629, 10.841], [0.656, 3.776, 9.79], [1.404, 2.57, 7.433], [7.205, 3.336, 9.036], [5.028, 10.358, 7.002], [2.867, 2.865, 5.323], [10.083, 4.404, 7.657], [9.795, 4.608, 6.046], [2.537, 8.238, 8.406], [8.718, 2.94, 9.466], [1.362, 2.436, 5.812], [8.375, 9.271, 11.872], [5.176, 0.322, 11.122], [9.0, 10.304, 5.478], [8.46, 7.003, 10.456], [5.268, 10.115, 8.581], [1.043, 3.939, 8.233], [8.203, 4.44, 5.694], [8.657, 9.236, 9.205], [4.936, 8.318, 13.014], [2.086, 1.68, 10.788], [0.735, 8.678, 10.344], [4.459, 1.349, 6.698], [0.469, 10.512, 12.185], [0.972, 0.906, 5.422], [3.947, 8.662, 10.519], [0.024, 10.211, 6.0], [2.38, 4.24, 11.686], [4.045, 9.175, 6.469], [5.765, 1.837, 11.344], [6.815, 3.069, 7.478], [0.403, 8.743, 5.479], [2.076, 5.134, 7.838], [9.358, 0.05, 8.69], [3.682, 5.298, 8.06], [0.218, 3.483, 5.285], [10.279, 6.094, 5.596], [7.656, 1.917, 5.359], [3.705, 8.11, 12.001], [8.973, 4.723, 11.34], [6.646, 5.937, 12.016], [4.465, 2.794, 11.678], [0.621, 7.326, 6.219], [3.873, 5.283, 9.673], [6.654, 1.848, 12.666], [5.21, 9.582, 10.086], [6.416, 8.558, 10.261], [2.228, 7.192, 6.008], [0.808, 8.896, 11.986], [4.264, 2.882, 6.169], [7.805, 0.562, 6.223], [8.265, 0.832, 7.768], [0.566, 1.199, 11.093], [6.289, 2.341, 9.909], [7.031, 4.883, 9.512], [6.435, 10.212, 6.219], [4.238, 3.925, 7.427], [2.749, 5.563, 10.82], [4.31, 6.599, 7.307], [1.531, 6.358, 10.095], [3.308, 7.849, 7.017], [2.844, 2.659, 11.88], [1.19, 7.665, 9.132], [10.166, 0.822, 9.831], [7.058, 3.302, 5.907], [8.005, 8.56, 10.511], [3.437, 6.504, 11.968], [5.545, 3.432, 5.29], [0.199, 7.421, 7.803], [10.179, 2.438, 11.737], [11.094, 6.67, 19.153], [5.628, 4.977, 17.131], [5.321, 3.138, 21.362], [1.439, 3.141, 22.836], [7.01, 8.401, 18.734], [4.44, 6.728, 16.934], [6.736, 4.893, 20.879], [4.207, 4.888, 21.074], [3.881, -0.363, 22.884], [8.011, -0.309, 18.847], [7.984, 1.387, 22.462], [1.569, 4.729, 18.778], [9.458, 4.889, 21.074], [7.985, 8.387, 22.462], [4.07, 3.398, 15.427], [2.88, -0.325, 19.244], [8.199, 6.567, 18.908], [9.13, 6.637, 22.886], [6.69, 3.141, 22.834], [6.734, 1.391, 20.877], [4.343, 3.408, 17.34], [2.736, 8.386, 22.464], [8.384, 8.356, 17.142], [10.808, 3.057, 19.28], [2.735, 4.887, 22.465], [5.322, 6.639, 21.363], [10.667, 4.807, 17.4], [10.639, 1.483, 17.358], [2.735, 1.388, 22.462], [1.44, -0.359, 22.836], [2.609, 1.997, 13.318], [10.572, 3.138, 21.362], [10.572, 6.64, 21.362], [1.439, 6.643, 22.838], [1.485, 1.392, 20.879], [8.007, 3.162, 19.047], [10.758, -0.401, 19.125], [9.646, 6.759, 17.476], [6.832, 4.965, 18.792], [4.208, 8.387, 21.074], [6.896, 9.574, 14.413], [9.406, 3.038, 17.658], [9.131, -0.363, 22.885], [2.657, 2.952, 18.387], [9.436, -0.3, 17.178], [5.245, 1.435, 17.265], [3.88, 6.635, 22.887], [4.207, 1.39, 21.073], [8.124, 1.459, 17.087], [9.457, 8.389, 21.074], [4.202, -0.445, 17.622], [3.881, 3.137, 22.888], [3.174, 5.343, 17.817], [10.571, -0.361, 21.361], [5.55, -0.333, 19.225], [6.816, 1.38, 18.692], [4.187, 9.661, 15.39], [5.32, -0.361, 21.361], [6.689, -0.358, 22.835], [1.486, 4.893, 20.88], [9.457, 1.389, 21.072], [6.689, 6.642, 22.838], [1.593, 8.547, 18.821], [1.486, 8.392, 20.878], [3.137, 8.178, 17.64], [5.638, 8.5, 17.249], [7.986, 4.887, 22.464], [6.736, 8.391, 20.879], [5.62, 6.649, 19.215], [5.503, 3.237, 19.182], [9.131, 3.137, 22.887], [1.639, 1.238, 18.696], [9.967, -0.134, 15.306], [8.755, 4.771, 15.391], [1.747, 8.608, 15.159], [4.818, 1.418, 14.376], [8.158, 4.76, 17.031], [8.677, 0.625, 13.383], [5.5, 8.616, 14.697], [10.897, 8.367, 17.182], [9.607, 3.268, 15.389], [7.597, 4.839, 14.239], [6.067, 7.034, 15.198], [5.033, 5.253, 13.7], [2.397, 8.881, 12.536], [8.291, 7.394, 13.499], [10.608, 7.985, 13.055], [3.512, 6.824, 15.25], [1.326, 1.972, 15.231], [2.422, 0.56, 16.921], [9.606, 6.302, 15.403]]}, "run_times": ["melt and quench of 2 cells with the learned potential PET-MAD, 64 runs (163 atoms): 2,560 to 5,248 s each on 4 vCPUs (AMD EPYC, Intel Xeon).", "r²SCAN relaxation, 128 runs (163 atoms): 107 to 1,574 s each on 16 vCPUs (AMD EPYC, Intel Xeon).", "HSE06 single point, 4 runs (163 atoms): 439 to 1,027 s each on 16 vCPUs (AMD EPYC, Intel Xeon)."]}